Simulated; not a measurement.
{"formula": "Rb4RuO4", "space_group": "C2/m", "property": "effective masses", "method": {"name": "r²SCAN without spin–orbit coupling or phonons, as the bare bands' conductivity masses, averaged over each edge's carriers at 300 K", "program": "The DFT code and BoltzTraP2 26.3.1"}, "notes": ["A carrier's mass is the harmonic mean over directions.", "The distance to the next band is the least at one k-point, among the states within 0.1 eV of the edge.", "The masses are averaged over magnetic domains.", "The moments are held in their order, which a real crystal may have lost at 300 K. Another order, even of nearly the same energy, can halve or double a heavy mass.", "Values are capped at 50 mₑ. A heavier mass is only rough, and the interpolation's noise can make it far too light.", "The remaining notes are on the crystal's structure and ground state.", "r²SCAN can choose the wrong magnetic order, or give one to a crystal that really has none."], "caution": "Some of these results are doubtful; see the notes after them.", "values": {"electron_mass_mₑ": 19, "electron_masses_by_direction_mₑ": {"at 5° from a": 12, "along b": 18, "at 5° from the normal to the ab plane": "over 50"}, "electron_density_of_states_mass_mₑ": 12, "effective_density_of_conduction_states_at_300_K_per_cm3": 1.1e+21, "distance_to_the_next_conduction_band_of_its_spin_eV": 0.67, "hole_mass_mₑ": 42, "hole_masses_by_direction_mₑ": {"at 4° from the normal to the bc plane": 29, "along b": 44, "at 4° from c": "over 50"}, "hole_density_of_states_mass_mₑ": 16, "effective_density_of_valence_states_at_300_K_per_cm3": 1.7e+21, "distance_to_the_next_valence_band_of_its_spin_eV": 0.0}, "structure": {"cell": {"a": 9.673, "b": 6.481, "c": 6.357, "beta": 106.44}, "sites": [["Rb", "4i", 0.1894, 0, 0.587], ["Rb", "4i", 0.3773, 0, 0.1424], ["Ru", "2a", 0, 0, 0], ["O", "8j", 0.1027, 0.2063, 0.1932]], "relaxed_in": "r²SCAN", "starting_structure": "a calculated one, made by putting other elements into a structure from the Materials Project or the Crystallography Open Database and relaxing it with the learned potential PET-OMat"}, "ground_state": {"method": "r²SCAN", "program": "dft", "energy_above_hull_meV_per_atom": 0, "magnetic_order": "antiferromagnetic", "kind_of_order_is_decided_in_this_method": false}, "notes_on_the_results": {"notes": ["Electrons: 11.5 mₑ at 5° from a, 18.4 along b and 61 at 5° from the normal to the ab plane, with a harmonic mean of 19.0. Their density-of-states mass, with all bands and valleys, is 12.2 mₑ. At the edge's own wavevector, the next band of its spin lies 0.70 eV higher. Among the states within 0.1 eV of the edge, that vertical distance falls to about 0.67 eV.", "Holes: 29.4 mₑ at 4° from the normal to the bc plane, 44.2 along b and 67 at 4° from c, with a harmonic mean of 41.9. Their density-of-states mass, with all bands and valleys, is 16.4 mₑ. At the edge's own wavevector, the next band of its spin lies 0.10 eV lower. Among the states within 0.1 eV of the edge, that vertical distance falls to zero.", "The gap of these bands, 0.73 eV, is well under HSE06's, 2.06, so their edges may be other states than the real ones, or have other shapes.", "The magnetic cell is twice as large as the crystal's primitive cell. That folds the bands, so the next band can be the same one, brought from another wavevector.", "The remaining notes are on the crystal's structure and ground state.", "The magnetic order is undecided, since the lowest states are too close to rank with confidence.", "The gap depends on the order: in r²SCAN and on the same k-points, another state, with a net moment of 2.0 μB per formula unit, has a gap that is 0.12 eV narrower.", "Without a U, the gap in r²SCAN of a compound with moments on an open d shell can be several times too narrow.", "The ground state leaves out spin–orbit coupling, which is strong on Ru, and can change or remove the moments, and with them the order and any gap."], "on_the_method": {"known_error": "We have no test on magnets or on bands as narrow as its electrons' and holes', whose masses depend strongly on the functional, and whose real carriers often hop as small polarons."}}, "run_times": {"this_property": ["r²SCAN single point with band energies, 5 runs (18 atoms, 96 k-points, spin-polarised): from 34 s (bands at 1 k-point) to 97 s (bands at 320 k-points) on 16 vCPUs (Intel Xeon), summing to 5.1 min.", "BoltzTraP2, band interpolation and Boltzmann transport (18 atoms, 6 bands, 148 irreducible k-points): 4 s on 4 vCPUs (AMD EPYC).", "Together these used 82 vCPU-minutes."]}}